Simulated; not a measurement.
{"material": "RhPb on β-Ga₂O₃(100)", "family": "contacts to zinc oxide and gallium oxide", "design": {"semiconductor": "beta-Ga2O3", "face": "(100)", "contact": "RhPb"}, "name": "RhPb on β-Ga₂O₃(100)", "semiconductor": "beta-Ga2O3", "semiconductor_face": "(100)", "contact": "RhPb", "contact_structure": "relaxed from COD 1537877", "contact_space_group": "P6/mmm", "spin": "none, so any magnetic order is left out", "terminating_element": null, "segregated_element": null, "method": "Periodic cells of alternating semiconductor and contact, each with two interfaces and its own orientation of the contact, which takes the strain. The learned potential PET-MAD chose each cell's endings and arrangement. The DFT code then relaxed all but the semiconductor's middle in r²SCAN (PAW, 480 eV). A barrier joins r²SCAN's Fermi level to the bulk's HSE06 band edges through the electrostatic potential in that middle. It and the interface energy are means of the cell's two interfaces. The interface energy is against the bulk semiconductor and the strained contact, whose strain energy is the learned potential's, at the chemical potentials given, which are in the middle of any range that is left free, and against the pure element for any added atoms. That with no reservoir has each cell at the potentials that favour it least, of those that the two crystals allow. A relaxation has settled once its forces are under 0.12 eV/Å and the next step promises under 0.03 eV, or once they are under 0.35 eV/Å and two steps have gained under 0.03 eV.", "check_against_measurements": {"summary": "This method failed its comparison with measurements on such contacts. Against published electron barriers of 28 contacts on ZnO and β-Ga₂O₃, it was 0.57 eV off (root mean square), and 0.28 eV too low on average. The difference between two contacts was 0.75 eV off, which is worse than the 0.25 eV of predicting none, as it makes barriers vary with the metal far more than measured ones do. Compounds and interface energies are unchecked. That comparison came before the search was made to favour stoichiometric faces, and a rerun of most of its cases was still worse than predicting none. The calculated gaps of ZnO and β-Ga₂O₃ are only 2.50 and 4.19 eV, against a measured 3.35 (as quoted in Allen's thesis, University of Canterbury, 2008) and 4.88 (as quoted by Mock et al., Physical Review B 96, 245205, 2017), so hole barriers are probably too low. So these values are this method's, and aren't known to be a real contact's.", "properties": {}}, "notes": ["with one cell, the barrier is that of the arrangement found, and another search could give a different one", "every interface is clean and at 0 K; the search lets the outer 3 to 4 Å of each crystal mix, which for a reactive metal can take up most or all of the contact, as that may be only 11 Å thick", "the search is short and can miss the lowest arrangement, and the barriers have no image lowering or band bending", "the k-mesh is shifted to leave out the zone's centre, so states at a band's very edge aren't sampled; a negative barrier means that the Fermi level lies in the band, and its size is rough", "in choosing the cells, any more or less O than a stoichiometric face has was priced at whichever end of the semiconductor's range of chemical potentials favours it least"], "caution": "Some of these results are doubtful; see the notes after them.", "electron_barrier_eV": 0.37, "hole_barrier_eV": 3.82, "hse06_band_gap_eV": 4.19, "interface_energy_J_per_m2": 1.31, "interface_energy_with_no_reservoir_J_per_m2": 1.4, "values_are": "means over the cells", "cells_without_a_result": 0, "barrier_standard_error_eV": 0.27, "barrier_standard_error_is": "from the 0.27 eV by which such a contact's cells usually scatter", "chemical_potentials_against_the_elements_eV": {"Ga": -2.61, "O": -1.74, "Rh": -0.15, "Pb": -0.15}, "cells": [{"contact_face": "(10-10)", "contact_strains_percent": [2.2, 1.8], "area_angstrom2": 52.9, "formula": "Ga48O72Pb18Rh14", "electron_barrier_eV": 0.37, "hole_barrier_eV": 3.82, "interface_energy_J_per_m2": 1.31, "k_mesh": [6, 4, 1], "largest_force_eV_per_angstrom": 0.06, "relaxation_settled": true, "thickest_mixed_layer_angstrom": 0.0, "contact_atoms": 32, "contact_atoms_over_3.6_angstrom_from_the_semiconductors": 28, "structure_from_the_learned_potential": {"lattice_angstrom": [[0.0, 5.808, 0.0], [-9.115, 0.0, 0.0], [-0.009, -1.521, 39.753]], "species": ["Pb", "Pb", "Pb", "Pb", "Rh", "Rh", "Pb", "Pb", "O", "O", "O", "O", "O", "O", "Ga", "Ga", "Ga", "Ga", "Ga", "Ga", "O", "O", "O", "O", "O", "O", "Ga", "Ga", "Ga", "Ga", "Ga", "Ga", "O", "O", "O", "O", "O", "O", "O", "O", "O", "O", "O", "O", "Ga", "Ga", "Ga", "Ga", "Ga", "Ga", "O", "O", "O", "O", "O", "O", "Ga", "Ga", "Ga", "Ga", "Ga", "Ga", "O", "O", "O", "O", "O", "O", "O", "O", "O", "O", "O", "O", "Ga", "Ga", "Ga", "Ga", "Ga", "Ga", "O", "O", "O", "O", "O", "O", "Ga", "Ga", "Ga", "Ga", "Ga", "Ga", "O", "O", "O", "O", "O", "O", "O", "O", "O", "O", "O", "O", "Ga", "Ga", "Ga", "Ga", "Ga", "Ga", "O", "O", "O", "O", "O", "O", "Ga", "Ga", "Ga", "Ga", "Ga", "Ga", "O", "O", "O", "O", "O", "O", "Pb", "Pb", "Rh", "Rh", "Pb", "Pb", "Pb", "Pb", "Rh", "Rh", "Rh", "Rh", "Pb", "Pb", "Pb", "Pb", "Rh", "Rh", "Pb", "Pb", "Rh", "Rh", "Rh", "Rh"], "cartesian_positions_angstrom": [[-6.825, 0.043, -16.664], [-2.28, 0.043, -16.664], [0.004, 2.945, -15.038], [-4.552, 2.944, -15.004], [0.005, 0.04, -14.985], [-4.553, 0.041, -14.95], [-6.869, 0.044, -13.45], [-2.232, 0.043, -13.451], [-7.585, 1.671, -11.059], [-1.528, 1.671, -11.06], [-4.556, 1.68, -11.038], [-7.587, 4.214, -11.036], [-1.528, 4.214, -11.037], [-4.557, 4.207, -11.014], [-0.0, 2.94, -10.749], [-3.054, 2.942, -10.726], [-6.061, 2.942, -10.726], [-4.556, 0.045, -10.102], [-7.594, 0.044, -10.072], [-1.518, 0.043, -10.072], [-6.071, 0.06, -9.052], [-3.041, 0.06, -9.052], [0.001, 0.062, -9.051], [0.001, 2.91, -8.872], [-3.034, 2.908, -8.853], [-6.079, 2.908, -8.853], [-7.599, 2.944, -7.809], [-1.514, 2.944, -7.809], [-4.557, 2.944, -7.807], [-6.074, 5.767, -7.057], [-3.039, 5.767, -7.057], [0.0, 5.769, -7.049], [-7.597, 4.57, -7.004], [-1.516, 4.57, -7.005], [-4.556, 4.567, -6.998], [-1.516, 1.344, -6.898], [-7.597, 1.343, -6.898], [-4.556, 1.342, -6.896], [-3.036, 0.155, -5.07], [0.001, 0.155, -5.067], [-6.077, 0.155, -5.07], [-3.038, 2.77, -4.931], [0.0, 2.77, -4.931], [-6.076, 2.77, -4.931], [-1.519, 1.561, -4.864], [-7.596, 1.561, -4.864], [-4.557, 1.561, -4.864], [-3.038, 4.38, -4.054], [0.0, 4.38, -4.054], [-6.076, 4.38, -4.054], [-1.519, 4.423, -3.02], [-7.596, 4.423, -3.02], [-4.557, 4.423, -3.02], [-1.519, 1.426, -2.931], [-7.596, 1.426, -2.931], [-4.557, 1.426, -2.931], [0.0, 1.469, -1.897], [-6.076, 1.469, -1.897], [-3.038, 1.469, -1.897], [-1.519, 4.288, -1.087], [-7.596, 4.288, -1.087], [-4.557, 4.288, -1.087], [0.0, 3.079, -1.02], [-6.076, 3.079, -1.02], [-3.038, 3.079, -1.02], [0.0, 5.69, -0.913], [-6.076, 5.69, -0.913], [-3.038, 5.69, -0.913], [-1.519, 4.504, 0.913], [-7.596, 4.504, 0.913], [-4.557, 4.504, 0.913], [-1.519, 1.308, 1.02], [-7.596, 1.308, 1.02], [-4.557, 1.308, 1.02], [0.0, 0.099, 1.087], [-6.076, 0.099, 1.087], [-3.038, 0.099, 1.087], [-1.519, 2.918, 1.897], [-7.596, 2.918, 1.897], [-4.557, 2.918, 1.897], [0.0, 2.961, 2.931], [-6.076, 2.961, 2.931], [-3.038, 2.961, 2.931], [0.0, 5.772, 3.02], [-6.076, 5.772, 3.02], [-3.038, 5.772, 3.02], [-7.596, 0.006, 4.054], [-4.557, 0.006, 4.054], [-1.519, 0.006, 4.054], [0.0, 2.826, 4.864], [-6.076, 2.826, 4.864], [-3.038, 2.826, 4.864], [-7.596, 1.616, 4.931], [-4.557, 1.616, 4.931], [-1.519, 1.616, 4.931], [-7.594, 4.232, 5.072], [-4.557, 4.231, 5.068], [-1.52, 4.232, 5.071], [-0.0, 3.043, 6.896], [-6.074, 3.042, 6.898], [-3.041, 3.042, 6.898], [-3.042, 5.624, 7.008], [-0.001, 5.627, 7.001], [-6.075, 5.624, 7.008], [-4.559, 4.425, 7.048], [-1.519, 4.428, 7.056], [-7.599, 4.428, 7.056], [-9.114, 1.444, 7.809], [-6.071, 1.443, 7.81], [-3.042, 1.443, 7.811], [-7.591, 1.473, 8.855], [-1.522, 1.474, 8.855], [-4.557, 1.473, 8.874], [-4.559, 4.322, 9.051], [-1.516, 4.325, 9.052], [-7.602, 4.325, 9.052], [-3.039, 4.346, 10.072], [-6.079, 4.346, 10.071], [-0.002, 4.345, 10.104], [-7.613, 1.449, 10.728], [-1.504, 1.448, 10.729], [-4.557, 1.448, 10.752], [-9.114, 0.181, 11.017], [-3.028, 0.172, 11.04], [-6.085, 0.174, 11.038], [-0.002, 2.709, 11.038], [-3.031, 2.719, 11.061], [-6.088, 2.717, 11.057], [-2.32, 4.346, 13.436], [-6.796, 4.344, 13.436], [-0.002, 4.332, 14.94], [-4.559, 4.335, 14.973], [-0.001, 1.428, 14.998], [-4.559, 1.429, 15.033], [-2.274, 4.331, 16.65], [-6.844, 4.331, 16.65], [-0.002, 5.776, 17.425], [-4.559, 5.773, 17.45], [-0.003, 2.885, 17.424], [-4.561, 2.889, 17.448], [-6.837, 1.426, 18.223], [-2.281, 1.426, 18.223], [-9.116, 4.33, 19.86], [-4.559, 4.331, 19.88], [-9.116, 1.429, 19.86], [-4.559, 1.43, 19.881], [-6.841, 1.427, 21.518], [-2.282, 1.427, 21.518], [-0.005, 2.889, 22.291], [-4.562, 2.885, 22.316], [-0.006, 5.774, 22.293], [-4.563, 5.777, 22.316]]}, "structure_relaxed_in_r2scan": {"lattice_angstrom": [[0.0, 5.808, 0.0], [-9.115, 0.0, 0.0], [-0.008, -1.526, 39.931]], "species": ["Pb", "Pb", "Pb", "Pb", "Rh", "Rh", "Pb", "Pb", "O", "O", "O", "O", "O", "O", "Ga", "Ga", "Ga", "Ga", "Ga", "Ga", "O", "O", "O", "O", "O", "O", "Ga", "Ga", "Ga", "Ga", "Ga", "Ga", "O", "O", "O", "O", "O", "O", "O", "O", "O", "O", "O", "O", "Ga", "Ga", "Ga", "Ga", "Ga", "Ga", "O", "O", "O", "O", "O", "O", "Ga", "Ga", "Ga", "Ga", "Ga", "Ga", "O", "O", "O", "O", "O", "O", "O", "O", "O", "O", "O", "O", "Ga", "Ga", "Ga", "Ga", "Ga", "Ga", "O", "O", "O", "O", "O", "O", "Ga", "Ga", "Ga", "Ga", "Ga", "Ga", "O", "O", "O", "O", "O", "O", "O", "O", "O", "O", "O", "O", "Ga", "Ga", "Ga", "Ga", "Ga", "Ga", "O", "O", "O", "O", "O", "O", "Ga", "Ga", "Ga", "Ga", "Ga", "Ga", "O", "O", "O", "O", "O", "O", "Pb", "Pb", "Rh", "Rh", "Pb", "Pb", "Pb", "Pb", "Rh", "Rh", "Rh", "Rh", "Pb", "Pb", "Pb", "Pb", "Rh", "Rh", "Pb", "Pb", "Rh", "Rh", "Rh", "Rh"], "cartesian_positions_angstrom": [[-6.84, 0.042, -16.819], [-2.264, 0.042, -16.82], [0.007, 2.942, -15.236], [-4.552, 2.944, -15.221], [0.006, 0.041, -15.117], [-4.552, 0.045, -15.096], [-6.85, 0.03, -13.602], [-2.255, 0.029, -13.604], [-7.594, 1.689, -10.971], [-1.52, 1.688, -10.972], [-4.557, 1.693, -10.96], [-7.595, 4.195, -10.948], [-1.52, 4.196, -10.948], [-4.557, 4.193, -10.937], [0.0, 2.939, -10.708], [-3.046, 2.94, -10.697], [-6.068, 2.94, -10.696], [-4.557, 0.045, -10.09], [-7.592, 0.044, -10.073], [-1.522, 0.044, -10.073], [-6.073, 0.057, -9.016], [-3.041, 0.057, -9.016], [0.0, 0.057, -9.018], [0.0, 2.916, -8.812], [-3.036, 2.916, -8.805], [-6.079, 2.916, -8.804], [-7.598, 2.951, -7.788], [-1.516, 2.951, -7.788], [-4.557, 2.951, -7.789], [-6.075, 5.765, -7.06], [-3.039, 5.766, -7.06], [0.0, 5.766, -7.058], [-7.596, 4.569, -6.948], [-1.518, 4.569, -6.948], [-4.557, 4.567, -6.945], [-1.517, 1.343, -6.863], [-7.597, 1.343, -6.863], [-4.557, 1.343, -6.863], [-3.038, 0.164, -5.036], [0.0, 0.165, -5.035], [-6.077, 0.164, -5.036], [-3.038, 2.77, -4.931], [0.0, 2.77, -4.931], [-6.076, 2.77, -4.931], [-1.519, 1.561, -4.864], [-7.596, 1.561, -4.864], [-4.557, 1.561, -4.864], [-3.038, 4.38, -4.054], [0.0, 4.38, -4.054], [-6.076, 4.38, -4.054], [-1.519, 4.423, -3.02], [-7.596, 4.423, -3.02], [-4.557, 4.423, -3.02], [-1.519, 1.426, -2.931], [-7.596, 1.426, -2.931], [-4.557, 1.426, -2.931], [0.0, 1.469, -1.897], [-6.076, 1.469, -1.897], [-3.038, 1.469, -1.897], [-1.519, 4.288, -1.087], [-7.596, 4.288, -1.087], [-4.557, 4.288, -1.087], [0.0, 3.079, -1.02], [-6.076, 3.079, -1.02], [-3.038, 3.079, -1.02], [0.0, 5.69, -0.913], [-6.076, 5.69, -0.913], [-3.038, 5.69, -0.913], [-1.519, 4.504, 0.913], [-7.596, 4.504, 0.913], [-4.557, 4.504, 0.913], [-1.519, 1.308, 1.02], [-7.596, 1.308, 1.02], [-4.557, 1.308, 1.02], [0.0, 0.099, 1.087], [-6.076, 0.099, 1.087], [-3.038, 0.099, 1.087], [-1.519, 2.918, 1.897], [-7.596, 2.918, 1.897], [-4.557, 2.918, 1.897], [0.0, 2.961, 2.931], [-6.076, 2.961, 2.931], [-3.038, 2.961, 2.931], [0.0, 5.772, 3.02], [-6.076, 5.772, 3.02], [-3.038, 5.772, 3.02], [-7.596, 0.006, 4.054], [-4.557, 0.006, 4.054], [-1.519, 0.006, 4.054], [0.0, 2.826, 4.864], [-6.076, 2.826, 4.864], [-3.038, 2.826, 4.864], [-7.596, 1.616, 4.931], [-4.557, 1.616, 4.931], [-1.519, 1.616, 4.931], [-7.595, 4.222, 5.035], [-4.557, 4.222, 5.034], [-1.52, 4.222, 5.035], [-0.0, 3.043, 6.861], [-6.075, 3.043, 6.862], [-3.04, 3.043, 6.862], [-3.04, 5.626, 6.946], [-0.0, 5.628, 6.943], [-6.076, 5.626, 6.946], [-4.558, 4.428, 7.054], [-1.518, 4.429, 7.057], [-7.597, 4.429, 7.057], [-9.115, 1.436, 7.787], [-6.075, 1.435, 7.786], [-3.04, 1.435, 7.786], [-7.594, 1.47, 8.803], [-1.521, 1.47, 8.803], [-4.558, 1.47, 8.809], [-4.558, 4.329, 9.014], [-1.516, 4.329, 9.012], [-7.6, 4.329, 9.012], [-3.035, 4.343, 10.067], [-6.08, 4.343, 10.066], [-0.0, 4.341, 10.087], [-7.605, 1.445, 10.694], [-1.511, 1.445, 10.695], [-4.557, 1.447, 10.705], [-9.115, 0.192, 10.932], [-3.038, 0.191, 10.944], [-6.077, 0.191, 10.943], [-0.0, 2.692, 10.954], [-3.037, 2.698, 10.966], [-6.078, 2.697, 10.965], [-2.302, 4.353, 13.545], [-6.817, 4.352, 13.546], [-0.002, 4.321, 15.025], [-4.559, 4.329, 15.05], [-0.004, 1.43, 15.141], [-4.558, 1.432, 15.164], [-2.29, 4.329, 16.755], [-6.829, 4.329, 16.755], [-0.001, 5.763, 17.508], [-4.559, 5.772, 17.55], [-0.003, 2.902, 17.519], [-4.56, 2.894, 17.56], [-6.842, 1.426, 18.284], [-2.276, 1.426, 18.285], [-9.116, 4.328, 19.913], [-4.56, 4.328, 19.94], [-9.116, 1.421, 19.908], [-4.559, 1.421, 19.942], [-6.834, 1.421, 21.566], [-2.285, 1.421, 21.566], [-0.002, 2.885, 22.299], [-4.56, 2.894, 22.338], [-0.002, 5.762, 22.297], [-4.56, 5.753, 22.335]]}}], "notes_on_the_results": {"notes": ["the search could add or remove atoms at the chemical potentials given, as if from a reservoir, and the interface energy includes what that gained; had the two crystals been their only source, with pure elements left over, the same cells would give 1.40 J/m², or less if those elements reacted in turn", "the valence edge is the highest level on the k-mesh, without spin–orbit coupling, so the gap and the hole barrier may be a little over this method's converged values"]}, "run_times": ["structure search with the learned potential PET-MAD (152 atoms): 1,337 s on 16 vCPUs (AMD EPYC).", "r²SCAN relaxation (152 atoms): 192 s on 16 vCPUs (Intel Xeon).", "r²SCAN single point (152 atoms): 1,518 s on 16 vCPUs (Intel Xeon)."]}